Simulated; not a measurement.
{"formula": "K4NdAc3S8", "space_group": "R-3m", "property": "orbital make-up of the electronic states", "method": {"name": "r²SCAN+rVV10, with Löwdin's projections of the states", "program": "our DFT code", "known_error": "In our tests on 61 crystals, our DFT code and VASP agreed within 0.05 eV on a centre and 1 point on a share nine times in ten, but another choice of orbitals often changes a share by 10 to 60% of itself, and typically moves a centre by 0.1 eV, or by 0.3 for an early metal's d and 0.7 for a metal's p."}, "notes": ["Our DFT code projects the states on free atoms' orbitals, made orthogonal by Löwdin's method, and our own script averages over energy, so counts and shares are approximate.", "A shell's centre is the mean energy of the middle 80% of its filled states, over all its element's atoms, and its marks are the means around their 10% and 90% points. Its count includes its share of the bonds, so a formally empty shell has one too.", "Energies are from the valence-band top, and states are counted down to −12 eV, or −17 for K 3p, Nd 5d, Ac 6d and S 3p. A shell may have gaps between its marks, so its centre is a mean and needn't be a level. Weight in a distant band can pull a mark far out, and the centre too.", "The shares of the highest filled and the lowest empty state are means over any states that are degenerate with them. Those within 0.3 eV can differ, since a flatter band nearby can outweigh that state.", "The rest of the states lies in shells that aren't named, such as most elements' outer s, or in no orbital, as between the atoms. Most metals' empty p shells aren't projected on, so their neighbours' counts and shares take in part of that weight.", "The d shells of Nd and Ac are wide enough to take in part of the neighbours' states, so their weight in the filled states can be too high.", "The f shell of Ac is empty in the free atom, so its count is mixed in from other states, and its weight in the filled states depends much on the projection.", "The values leave out spin–orbit coupling.", "The remaining notes are on the crystal's structure and ground state.", "Nd is calculated as trivalent, with its 4f electrons held in the core, so their moment and levels are left out. Its PAW file is pslibrary's, regenerated with an added f projector that was set by agreement with VASP.", "The gap in r²SCAN+rVV10 is usually too narrow, but the 4f levels that are left out, above all Pr's and Tb's, can really lie inside a wide gap, and make the real one narrower still.", "The ground state's values with spin–orbit coupling are our DFT code's without it, plus the changes that VASP finds in r²SCAN, since our DFT code can't add it with our PAW files that hold 4f electrons in the core."], "structure": {"cell": {"a": 8.702, "c": 21.871}, "sites": [["K", "3a", 0, 0, 0], ["K", "9e", 0.5, 0, 0], ["Nd", "3b", 0, 0, 0.5], ["Ac", "9d", 0.5, 0, 0.5], ["S", "6c", 0, 0, 0.2401], ["S", "18h", 0.1615, 0.8385, 0.5716]], "relaxed_in": "r²SCAN+rVV10", "starting_structure": "a calculated one from the Alexandria database"}, "values": {"filled_shells": {"K 3p": {"electrons_per_atom": 6.0, "centre_eV": -12.35, "lower_mark_eV": -12.7, "upper_mark_eV": -12.2}, "Nd 5d": {"electrons_per_atom": 1.7, "centre_eV": null, "lower_mark_eV": null, "upper_mark_eV": -0.7}, "Ac 6d": {"electrons_per_atom": 1.8, "centre_eV": null, "lower_mark_eV": null, "upper_mark_eV": -0.6}, "Ac 5f": {"electrons_per_atom": 0.5, "centre_eV": -1.62, "lower_mark_eV": -9.9, "upper_mark_eV": -0.2}, "S 3p": {"electrons_per_atom": 4.9, "centre_eV": -0.89, "lower_mark_eV": -1.8, "upper_mark_eV": -0.2}}, "shares_within_0.3_eV_of_the_valence_band_top_percent": {"S 3p": 90, "Ac 5f": 4, "Ac 6d": 2, "the rest": 4}, "shares_within_0.3_eV_of_the_conduction_band_bottom_percent": {"Ac 6d": 49, "Nd 5d": 26, "S 3p": 9, "Ac 5f": 1, "the rest": 15}, "shares_of_the_highest_filled_state_percent": {"S 3p": 90, "Ac 5f": 8, "the rest": 2}, "shares_of_the_lowest_empty_state_percent": {"Ac 6d": 48, "Nd 5d": 29, "S 3p": 8, "the rest": 15}}, "ground_state": {"method": "r²SCAN+rVV10", "program": "our DFT code", "energy_above_hull_meV_per_atom": 6, "magnetic_order_without_4f_moments": "none"}, "notes_on_the_results": {"notes": ["Part of Nd 5d lies far down, among the s bands, which pull its lower mark down to −10.0 eV, and can pull its centre too, which comes out at −2.08 eV, so neither is given as a value.", "Part of Ac 6d lies far down, among the s bands, which pull its lower mark down to −10.9 eV, and can pull its centre too, which comes out at −2.79 eV, so neither is given as a value.", "The highest energy at which K 3p holds most of the states is −12.20 eV, and the next band begins 1.10 eV above that."]}, "run_times": {"this_property": ["Our DFT code, r²SCAN+rVV10 single point with density of states (16 atoms, 4×4×4 k-mesh, 8×8×8 k-mesh for the density of states): 41 s on 16 vCPUs (Intel Xeon)."]}}